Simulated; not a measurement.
{"formula": "Cd2TeS", "space_group": "P-4m2", "property": "lattice thermal conductivity", "of": {"temperature_K": 300}, "method": {"name": "the phonons' Boltzmann equation with three-phonon, four-phonon and isotope scattering, and wave-like tunnelling between branches, on forces from r²SCAN+rVV10", "program": "The DFT code, phono3py 4.13 and FourPhonon 1.3, with our own scripts for the force constants", "known_error": "In our test of r²SCAN near 300 K on 44 crystals that are bonded in three dimensions, it lay typically 13% above single crystals' measured values and 50% above polycrystals', and one in ten was off by a factor of 2."}, "notes": ["Te and S are ordered here on sites with like surroundings, over which a real sample may mix them at random. The conductivity is the ordered model's. Scattering by disorder is left out, so the disordered alloy's may be several times lower, above all where it mixes unlike masses.", "The conductivity is a mean over directions, for the perfect lattice as it is at 0 K, whether or not that survives to this temperature.", "The force constants were fitted to the forces in 128 randomly displaced supercells, with Born charges found by perturbation theory with r²SCAN.", "The strongest bonds set the cubic forces' share, which says little of a loosely held atom.", "The carriers' medians are weighted by the heat that each mode carries, and that of the free path needn't be the product of the other two. These medians follow whichever modes still carry the heat, so more scattering can raise them.", "Branches are counted from the lowest at each wavevector.", "The phonons' mesh has 3,757 wavevectors, and a listed mode's share of the heat is that of all its equivalent wavevectors together. The modes nearest Γ also stand for the longer waves that the mesh misses, so their shares, and those of the lowest frequencies, depend on the mesh. The four-phonon rates are sampled at random, so the lifetime and share of a mode that is scattered mostly that way can be far off.", "Tunnelling between branches is in the conductivity, and is left out of the shares of the heat and of the medians.", "The grains' walls are taken to scatter every phonon. The values by axis within one grain have the bulk crystal's tunnelling.", "Wavevectors q are in the reciprocal axes of the conventional cell.", "The values leave out spin–orbit coupling.", "The remaining notes are on the crystal's structure and ground state.", "Without spin–orbit coupling, a narrow gap in r²SCAN+rVV10 of a compound of Sb, Te, Hg or Tl can be too wide as well as too narrow.", "With spin–orbit coupling a gap in r²SCAN+rVV10 is usually too narrow, so it needn't be nearer the real one than the gap without."], "caution": "Some of these results are doubtful; see the notes after them.", "structure": {"cell": {"a": 4.388, "c": 6.136}, "sites": [["Cd", "2g", 0, 0.5, 0.2806], ["Te", "1a", 0, 0, 0], ["S", "1c", 0.5, 0.5, 0.5]], "relaxed_in": "r²SCAN+rVV10", "starting_structure": "a calculated one from the Open Quantum Materials Database"}, "values": {"conductivity_W_per_m_K": 3.8, "conductivity_by_axis_W_per_m_K": {"a": 4.1, "b": 4.1, "c": 3.3}, "isotopically_pure_conductivity_W_per_m_K": 3.8, "conductivity_in_100_nm_grains_W_per_m_K": 2.1, "conductivity_by_axis_within_one_100_nm_grain_W_per_m_K": {"a": 2.4, "b": 2.4, "c": 1.7}, "frequency_below_which_heat_is_carried_in_100_nm_grains_cm-1": {"50%": 37, "90%": 90}, "percent_of_heat_by_the_lowest_three_branches_in_100_nm_grains": 65, "lattice_thermal_diffusivity_mm2_per_s": 2.8, "isochoric_heat_capacity_MJ_per_m3_K": 1.34, "heat_carriers": {"median_free_path_nm": 76, "median_speed_km_per_s": 1.6, "median_lifetime_ps": 47, "percent_of_heat_capacity_that_carries_half_the_heat": 1.0}, "frequency_below_which_heat_is_carried_cm-1": {"50%": 25, "90%": 65}, "percent_of_heat_by_frequency_cm-1": {"0 to 10": 11, "10 to 20": 22, "20 to 30": 26, "30 to 40": 13, "40 to 50": 10, "50 to 60": 7, "60 to 70": 2, "70 to 80": 2, "80 to 90": 1, "90 to 100": 2, "over 100": 4}, "percent_of_heat_by_branch": {"1": 23, "2": 32, "3": 24, "4": 8, "5": 11, "6": 1, "7 to 12": 1}, "modes_that_carry_the_most_heat": [{"branch": 3, "at": "q = (1/17, 0, 0)", "equivalent_wavevectors": 4, "frequency_cm-1": 17, "speed_km_per_s": 3.7, "lifetime_ps": 190, "percent_of_heat": 4.9}, {"branch": 3, "at": "q = (1/17, 0, 1/13)", "equivalent_wavevectors": 8, "frequency_cm-1": 24, "speed_km_per_s": 3.7, "lifetime_ps": 73, "percent_of_heat": 3.2}, {"branch": 2, "at": "q = (1/17, 0, 0)", "equivalent_wavevectors": 4, "frequency_cm-1": 9, "speed_km_per_s": 2.0, "lifetime_ps": 360, "percent_of_heat": 2.7}, {"branch": 2, "at": "q = (2/17, 1/17, 1/13)", "equivalent_wavevectors": 16, "frequency_cm-1": 19, "speed_km_per_s": 2.1, "lifetime_ps": 110, "percent_of_heat": 2.3}, {"branch": 2, "at": "q = (1/17, 1/17, 0)", "equivalent_wavevectors": 4, "frequency_cm-1": 12, "speed_km_per_s": 1.8, "lifetime_ps": 420, "percent_of_heat": 2.2}, {"branch": 3, "at": "q = (1/17, 1/17, 0)", "equivalent_wavevectors": 4, "frequency_cm-1": 22, "speed_km_per_s": 3.4, "lifetime_ps": 120, "percent_of_heat": 2.1}, {"branch": 2, "at": "q = (1/17, 0, 1/13)", "equivalent_wavevectors": 8, "frequency_cm-1": 9, "speed_km_per_s": 1.5, "lifetime_ps": 280, "percent_of_heat": 2.1}, {"branch": 3, "at": "q = (0, 0, 1/13)", "equivalent_wavevectors": 2, "frequency_cm-1": 14, "speed_km_per_s": 3.3, "lifetime_ps": 190, "percent_of_heat": 1.9}], "heat_capacity_weighted_anharmonic_linewidth_percent_of_frequency": 2.2, "cubic_forces_at_classical_thermal_displacements_percent_of_harmonic": 25, "four_phonon_percent_of_heat_carrying_phonons_scattering": 31, "tunnelling_percent_of_conductivity": 1}, "ground_state": {"method": "r²SCAN+rVV10", "program": "dft", "energy_above_hull_meV_per_atom": 39, "magnetic_order": "none"}, "notes_on_the_results": {"notes": ["The conductivity would be 55% higher without four-phonon scattering, and 3% lower in the relaxation-time approximation.", "Our own correction for the longest sound waves, which phono3py's mesh samples poorly, gives 11% of the conductivity.", "By the fitted force constants, the lowest optical mode at Γ is 41 cm⁻¹, moving the atoms mostly perpendicular to c, with 77% of its kinetic energy on Cd and 15% on Te; and the lowest mode of the waves that double the cell, at R, is 27 cm⁻¹, moving the atoms mostly perpendicular to c, with 50% of its kinetic energy on Cd and 50% on Te. Under 40 cm⁻¹ the fit can be off by tens of cm⁻¹, and can hide a weak instability.", "A separate calculation of its harmonic spectrum, by frozen waves, found no imaginary mode at its own wavevectors.", "The remaining notes are on the crystal's structure and ground state.", "Another structure of this formula, one from Alexandria in space group I-42d, lies 19 meV per atom below the crystal."]}, "run_times": {"this_property": ["Drawing of randomly displaced supercells: 1 s on 4 vCPUs (Intel Xeon).", "r²SCAN+rVV10 single point, 78 runs: from 8 s (24 atoms, 12 k-points) to 47 s (32 atoms, 3×3×3 k-mesh) on 16 vCPUs, summing to 19 min.", "r²SCAN+rVV10 single point, 54 runs: from 12 s (16 atoms, 2×2×2 k-mesh) to 32 s (24 atoms, 9 k-points) on 4 vCPUs (AMD EPYC), summing to 19 min.", "r²SCAN DFPT permittivity and Born charges with their ground state (4 atoms, 245 k-points, 700-point k-mesh for the density and further k-points of its own for the field's response): 52 s on 4 vCPUs (AMD EPYC).", "phono3py and FourPhonon, phonon Boltzmann transport with three-phonon scattering and randomly sampled four-phonon processes, after a fit of force constants to given forces (4 atoms, 3,757 three-phonon q-points): 2.6 min on 16 vCPUs (AMD EPYC).", "Together these used 7.0 vCPU-hours."]}}